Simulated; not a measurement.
{"formula": "MgHgS2", "space_group": "Pmc2_1", "property": "electric field gradients and quadrupole couplings", "method": {"name": "r²SCAN", "program": "dft", "known_error": "These runs use's own PAW data, which differ from the ground state's."}, "notes": ["The gradients are for atoms at rest. Vzz is the tensor's principal value of largest size. A coupling is the size of eQVzz/h, for the isotope's tabulated quadrupole moment Q (Stone, IAEA, INDC(NDS)-0833, 2021). A site's number counts its element's sites in the structure's order.", "Spin–orbit coupling is left out, which can move the gradients at and beside Hg. In our tests it moved some heavy elements' by next to nothing, and Bi's in Bi₂Se₃ by over half.", "We haven't compared a gradient at Hg with measurement, so the known error doesn't cover it.", "The remaining notes are on the crystal's structure and ground state.", "The gap in r²SCAN is typically 20 to 30% too narrow, by our tests."], "caution": "Some of these results are doubtful; see the notes after them.", "values": {"sites": {"Mg": {"Vzz_1e21_V_per_m2": 0.23, "asymmetry": 0.97, "isotope": "25Mg", "quadrupole_coupling_size_MHz": 1.08, "highest_NQR_line_MHz": 0.288}, "Hg": {"Vzz_1e21_V_per_m2": -2.71, "asymmetry": 0.04, "Vzz_axis": "at 46° to its shortest bond (to S)", "isotope": "201Hg", "quadrupole_coupling_size_MHz": 25.3, "highest_NQR_line_MHz": 12.7}, "S1": {"Vzz_1e21_V_per_m2": -6.05, "asymmetry": 0.75, "isotope": "33S", "quadrupole_coupling_size_MHz": 10.2, "highest_NQR_line_MHz": 5.53}, "S2": {"Vzz_1e21_V_per_m2": -5.8, "asymmetry": 0.98, "isotope": "33S", "quadrupole_coupling_size_MHz": 9.73, "highest_NQR_line_MHz": 5.59}}}, "structure": {"cell": {"a": 4.113, "b": 7.057, "c": 6.689}, "sites": [["Mg", "2a", 0, 0.1691, 0], ["Hg", "2b", 0.5, 0.3271, 0.4958], ["S", "2a", 0, 0.1538, 0.6341], ["S", "2b", 0.5, 0.3259, 0.1121]], "relaxed_in": "r²SCAN", "starting_structure": "a calculated one from the Alexandria database"}, "ground_state": {"method": "r²SCAN", "program": "dft", "energy_above_hull_meV_per_atom": 35, "magnetic_order": "none"}, "notes_on_the_results": {"notes": ["Among the atoms of Hg, Vzz lies along 2 different directions.", "Where the asymmetry is near 1, Vzz's sign and axis say little."]}, "run_times": {"this_property": ["r²SCAN single point with electric field gradients (8 atoms, 192 k-points): 24 s on 4 vCPUs (Intel Xeon)."]}}